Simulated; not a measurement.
{"formula": "IrWTe4", "space_group": "Cm", "property": "effective masses", "method": {"name": "r²SCAN+rVV10 without spin–orbit coupling or phonons, as the bare bands' conductivity masses, averaged over each edge's carriers at 300 K", "program": "The DFT code and BoltzTraP2 26.3.1", "known_error": "We have no test on magnets, whose masses depend strongly on the functional."}, "notes": ["The layers lie in the bc plane.", "A carrier's mass is the harmonic mean over directions.", "The distance to the next band is the least at one k-point, among the states within 0.1 eV of the edge.", "Spin–orbit coupling on its heavy atoms can change the masses markedly.", "The moments are held in their order, which a real crystal may have lost at 300 K. Another order, even of nearly the same energy, can halve or double a heavy mass.", "The remaining notes are on the crystal's structure and ground state.", "The ground state's two gaps alone don't show whether spin–orbit coupling has inverted the bands.", "Without a U, the gap in r²SCAN+rVV10 of a compound with moments on an open d shell can be several times too narrow.", "With spin–orbit coupling a gap in r²SCAN+rVV10 is usually too narrow, unless the bands are inverted, so it needn't be nearer the real one than the gap without.", "The magnetic orders were compared without spin–orbit coupling, which is strong on W, and can change which is lowest.", "r²SCAN+rVV10 can choose the wrong magnetic order, or give one to a crystal that really has none."], "caution": "Some of these results are doubtful; see the notes after them.", "structure": {"cell": {"a": 13.766, "b": 3.792, "c": 6.224, "beta": 102.04}, "sites": [["Ir", "2a", 0, 0, 0], ["W", "2a", 0.4932, 0, 0.6096], ["Te", "2a", 0.1003, 0, 0.4264], ["Te", "2a", 0.3988, 0, 0.1587], ["Te", "2a", 0.6356, 0, 0.9555], ["Te", "2a", 0.855, 0, 0.6436]], "relaxed_in": "r²SCAN+rVV10", "starting_structure": "a calculated one from the Alexandria database"}, "values": {"electron_mass_mₑ": 1.2, "electron_masses_by_direction_mₑ": {"along c": 0.61, "along b": 1.9, "normal to the bc plane": 3.7}, "electron_mass_within_layers_mₑ": 0.91, "electron_density_of_states_mass_mₑ": 4.2, "effective_density_of_conduction_states_at_300_K_per_cm3": 2.2e+20, "distance_to_the_next_conduction_band_of_its_spin_eV": 0.08, "hole_mass_mₑ": 0.8, "hole_masses_by_direction_mₑ": {"at 12° from the normal to the bc plane": 0.51, "at 12° from c": 0.89, "along b": 1.5}, "hole_mass_within_layers_mₑ": 1.1, "hole_density_of_states_mass_mₑ": 1.6, "effective_density_of_valence_states_at_300_K_per_cm3": 5.1e+19, "distance_to_the_next_valence_band_of_its_spin_eV": 0.17}, "ground_state": {"method": "r²SCAN+rVV10", "program": "dft", "energy_above_hull_meV_per_atom": 90, "magnetic_order": "antiferromagnetic"}, "notes_on_the_results": {"notes": ["The gap of these bands, 0.34 eV, is well under HSE06's, 0.67, but HSE06 can overstate the gaps of such compounds, so either may be the nearer.", "The real crystal may be a metal, without these band edges.", "The magnetic cell is twice as large as the crystal's primitive cell. That folds the bands, so the next band can be the same one, brought from another wavevector.", "The remaining notes are on the crystal's structure and ground state.", "Against the structure on which the magnetic orders were first compared, the lowest one's relaxation strains the crystal by up to 1.7%."]}, "run_times": {"this_property": ["r²SCAN+rVV10 single point with band energies, 6 runs (12 atoms, 320 k-points, spin-polarised): from 36 s (bands at 2 k-points) to 2.4 min (bands at 320 k-points) on 16 vCPUs, summing to 9.4 min.", "BoltzTraP2, band interpolation and Boltzmann transport (12 atoms, 10 bands, 600 irreducible k-points): 13 s on 4 vCPUs (AMD EPYC).", "Together these used 2.5 vCPU-hours."]}}